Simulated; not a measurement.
{"material": "amorphous Ba₀.₉Ga₀.₁O₁.₀₅ on 4H-SiC", "family": "amorphous insulators on GaN and silicon carbide", "design": {"channel": "4H-SiC", "host": "Ba", "guest": "Ga", "share": 0.1, "nitrogen": 0}, "what": "one periodic stack of amorphous Ba₀.₉Ga₀.₁O₁.₀₅ and 4H-SiC(0001), with two interfaces", "formula": "Ba37Ga4C120H24O55Si120", "method": "Quenched from the melt with the learned potential PET-MAD, and partly relaxed in r²SCAN with the channel's inner planes held. The barriers use this stack's line-up, HSE06 edges for the channel, and dielectric-dependent PBE0 edges for the vibrating glass. The channel is two mirrored halves, whose backs are capped with hydrogen and face each other across a gap.", "check_against_measurements": {"summary": "Barriers for holes were compared with 18 photoemission values from three groups, mostly of simple oxides on GaN. A change of insulator within one group's values was 0.63 eV off, against 1.03 eV for predicting no change, but among the metal oxides alone it was hardly better than predicting no change. Barriers for electrons failed the same check (1.6 eV off, no better than no change), and oxynitrides, the interface's own dipole and the other properties are unchecked.", "properties": {"barrier for holes": {"bar": "missed, with an error in a change of 0.63 eV, where 0.5 was allowed and predicting no change gives 1.03", "least_change_taken_as_resolved": "0.65 eV"}}, "failed": {"barrier for electrons": "an error in a change of 1.63 eV, against a bar of 0.50 and 1.60 for predicting no change"}}, "known_limit": "Against 12 measured cases on GaN and SiC, ten of this method's conduction edges were within about 0.8 eV, as often high as low. MgO's was about 3 eV too low, and that of an oxide of Al and Ti 1.5 eV too high. So a change in the barrier for electrons between insulators was no better than predicting none.", "caveats": ["By our own rule, a cell is partly crystallised if its cations' strongest Bragg peak is over half a perfect crystal's. Glassy ones have 0.15 to 0.4 of it, and some lie between.", "The hybrid's gaps of these glasses can miss those of real films by about 2 eV either way. Silica's is 9.9 eV against a measured 8.9 (Afanas'ev and Stesmans, 2000), and MgO's barriers on GaN are 2.3 eV for holes and 0.1 for electrons, against a measured 1.2 and 2.8 (Supardan and colleagues, 2019)."], "quench_ps": 13.8, "partly_crystallised": false, "strongest_bragg_peak_of_the_cations": 0.347, "barriers_ev": {"electrons": -0.22, "holes": 1.02}, "r2scan_gap_at_one_k_point_ev": 1.625, "largest_force_left_ev_angstrom": 0.103, "structure_from_learned_potential": {"lattice_angstrom": [[9.228, 5.328, 0.0], [-9.228, 5.328, 0.0], [0.0, 0.0, 53.773]], "sites_fractional": [["Si", 0.0022, 0.5158, 0.5106], ["Si", 0.168, 0.8333, 0.5003], ["Si", 0.9953, 0.9938, 0.5109], ["Si", 0.1635, 0.3382, 0.5125], ["Si", 0.3367, 0.6726, 0.5103], ["Si", 0.3247, 0.1648, 0.5123], ["Si", 0.4958, 0.4958, 0.5122], ["Si", 0.6663, 0.8353, 0.5102], ["Si", 0.5004, 0.0027, 0.511], ["Si", 0.6658, 0.3334, 0.511], ["Si", 0.8295, 0.6628, 0.5005], ["Si", 0.8328, 0.1647, 0.5115], ["C", 0.1696, 0.6678, 0.4964], ["C", 0.3325, 0.0032, 0.4981], ["C", 0.1608, 0.1664, 0.4996], ["C", 0.3333, 0.5017, 0.4993], ["C", 0.5013, 0.837, 0.498], ["C", 0.4959, 0.3301, 0.4995], ["C", 0.6631, 0.6648, 0.4982], ["C", 0.8338, 0.9993, 0.4982], ["C", 0.6668, 0.1676, 0.4988], ["C", 0.8311, 0.4976, 0.4968], ["C", 0.9987, 0.8314, 0.4966], ["C", 0.998, 0.3403, 0.5], ["Si", 0.1676, 0.6653, 0.4616], ["Si", 0.3348, 0.0021, 0.4623], ["Si", 0.1656, 0.1679, 0.4639], ["Si", 0.3332, 0.4995, 0.4638], ["Si", 0.5009, 0.8346, 0.4632], ["Si", 0.4982, 0.3323, 0.4639], ["Si", 0.6644, 0.6657, 0.4623], ["Si", 0.8336, 0.0011, 0.4633], ["Si", 0.6669, 0.1664, 0.4636], ["Si", 0.8325, 0.4976, 0.4618], ["Si", 0.9998, 0.8342, 0.4609], ["Si", 0.9996, 0.3343, 0.464], ["C", 0.1667, 0.5, 0.4512], ["C", 0.3333, 0.8333, 0.4512], ["C", 0.1667, 1.0, 0.4512], ["C", 0.3333, 0.3333, 0.4512], ["C", 0.5, 0.6667, 0.4512], ["C", 0.5, 0.1667, 0.4512], ["C", 0.6667, 0.5, 0.4512], ["C", 0.8333, 0.8333, 0.4512], ["C", 0.6667, 1.0, 0.4512], ["C", 0.8333, 0.3333, 0.4512], ["C", 0.0, 0.6667, 0.4512], ["C", 0.0, 0.1667, 0.4512], ["Si", 0.1667, 0.5, 0.416], ["Si", 0.3333, 0.8333, 0.416], ["Si", 0.1667, 1.0, 0.416], ["Si", 0.3333, 0.3333, 0.416], ["Si", 0.5, 0.6667, 0.416], ["Si", 0.5, 0.1667, 0.416], ["Si", 0.6667, 0.5, 0.416], ["Si", 0.8333, 0.8333, 0.416], ["Si", 0.6667, 1.0, 0.416], ["Si", 0.8333, 0.3333, 0.416], ["Si", 0.0, 0.6667, 0.416], ["Si", 0.0, 0.1667, 0.416], ["C", 0.1667, 0.6667, 0.4043], ["C", 0.3333, 0.0, 0.4043], ["C", 0.1667, 0.1667, 0.4043], ["C", 0.3333, 0.5, 0.4043], ["C", 0.5, 0.8333, 0.4043], ["C", 0.5, 0.3333, 0.4043], ["C", 0.6667, 0.6667, 0.4043], ["C", 0.8333, 0.0, 0.4043], ["C", 0.6667, 0.1667, 0.4043], ["C", 0.8333, 0.5, 0.4043], ["C", 0.0, 0.8333, 0.4043], ["C", 0.0, 0.3333, 0.4043], ["Si", 0.1667, 0.6667, 0.3691], ["Si", 0.3333, 0.0, 0.3691], ["Si", 0.1667, 0.1667, 0.3691], ["Si", 0.3333, 0.5, 0.3691], ["Si", 0.5, 0.8333, 0.3691], ["Si", 0.5, 0.3333, 0.3691], ["Si", 0.6667, 0.6667, 0.3691], ["Si", 0.8333, 0.0, 0.3691], ["Si", 0.6667, 0.1667, 0.3691], ["Si", 0.8333, 0.5, 0.3691], ["Si", 0.0, 0.8333, 0.3691], ["Si", 0.0, 0.3333, 0.3691], ["C", 1.0, 0.5, 0.3576], ["C", 0.1667, 0.8333, 0.3576], ["C", 0.0, 0.0, 0.3576], ["C", 0.1667, 0.3333, 0.3576], ["C", 0.3333, 0.6667, 0.3576], ["C", 0.3333, 0.1667, 0.3576], ["C", 0.5, 0.5, 0.3576], ["C", 0.6667, 0.8333, 0.3576], ["C", 0.5, 1.0, 0.3576], ["C", 0.6667, 0.3333, 0.3576], ["C", 0.8333, 0.6667, 0.3576], ["C", 0.8333, 0.1667, 0.3576], ["Si", 1.0, 0.5, 0.3223], ["Si", 0.1667, 0.8333, 0.3223], ["Si", 0.0, 0.0, 0.3223], ["Si", 0.1667, 0.3333, 0.3223], ["Si", 0.3333, 0.6667, 0.3223], ["Si", 0.3333, 0.1667, 0.3223], ["Si", 0.5, 0.5, 0.3223], ["Si", 0.6667, 0.8333, 0.3223], ["Si", 0.5, 1.0, 0.3223], ["Si", 0.6667, 0.3333, 0.3223], ["Si", 0.8333, 0.6667, 0.3223], ["Si", 0.8333, 0.1667, 0.3223], ["C", 0.1667, 0.6667, 0.3106], ["C", 0.3333, 0.0, 0.3106], ["C", 0.1667, 0.1667, 0.3106], ["C", 0.3333, 0.5, 0.3106], ["C", 0.5, 0.8333, 0.3106], ["C", 0.5, 0.3333, 0.3106], ["C", 0.6667, 0.6667, 0.3106], ["C", 0.8333, 0.0, 0.3106], ["C", 0.6667, 0.1667, 0.3106], ["C", 0.8333, 0.5, 0.3106], ["C", 0.0, 0.8333, 0.3106], ["C", 0.0, 0.3333, 0.3106], ["H", 0.1667, 0.6667, 0.2907], ["H", 0.3333, 0.0, 0.2907], ["H", 0.1667, 0.1667, 0.2907], ["H", 0.3333, 0.5, 0.2907], ["H", 0.5, 0.8333, 0.2907], ["H", 0.5, 0.3333, 0.2907], ["H", 0.6667, 0.6667, 0.2907], ["H", 0.8333, 0.0, 0.2907], ["H", 0.6667, 0.1667, 0.2907], ["H", 0.8333, 0.5, 0.2907], ["H", 0.0, 0.8333, 0.2907], ["H", 0.0, 0.3333, 0.2907], ["Si", 0.0037, 0.5012, 0.999], ["Si", 0.1699, 0.8355, 1.0], ["Si", 0.9967, 0.9974, 0.9988], ["Si", 0.1705, 0.3381, 0.9985], ["Si", 0.3363, 0.67, 0.9981], ["Si", 0.3312, 0.1694, 0.9995], ["Si", 0.5057, 0.5009, 0.999], ["Si", 0.6687, 0.8371, 0.998], ["Si", 0.499, 0.0035, 0.0005], ["Si", 0.6674, 0.3326, 0.9985], ["Si", 0.8355, 0.6676, 0.0108], ["Si", 0.8348, 0.1698, 0.9993], ["C", 0.1681, 0.6679, 0.011], ["C", 0.3321, 0.0025, 0.0121], ["C", 0.1641, 0.1671, 0.0109], ["C", 0.3386, 0.5035, 0.0107], ["C", 0.5019, 0.8358, 0.0109], ["C", 0.502, 0.3336, 0.011], ["C", 0.6686, 0.6702, 0.0121], ["C", 0.8332, 0.0012, 0.0111], ["C", 0.6679, 0.1692, 0.0115], ["C", 0.8346, 0.4988, 0.0118], ["C", 0.0035, 0.8353, 0.0124], ["C", 0.0026, 0.3361, 0.0113], ["Si", 0.1677, 0.6666, 0.0463], ["Si", 0.3334, 0.0005, 0.0468], ["Si", 0.1659, 0.1673, 0.0462], ["Si", 0.3338, 0.5003, 0.046], ["Si", 0.5005, 0.8339, 0.0462], ["Si", 0.4997, 0.3326, 0.0463], ["Si", 0.6651, 0.6675, 0.0476], ["Si", 0.8331, 0.0009, 0.0462], ["Si", 0.6665, 0.1668, 0.0465], ["Si", 0.8334, 0.4979, 0.0476], ["Si", 0.0023, 0.8355, 0.0479], ["Si", 0.0011, 0.3338, 0.0463], ["C", 0.1667, 0.5, 0.0584], ["C", 0.3333, 0.8333, 0.0584], ["C", 0.1667, 1.0, 0.0584], ["C", 0.3333, 0.3333, 0.0584], ["C", 0.5, 0.6667, 0.0584], ["C", 0.5, 0.1667, 0.0584], ["C", 0.6667, 0.5, 0.0584], ["C", 0.8333, 0.8333, 0.0584], ["C", 0.6667, 1.0, 0.0584], ["C", 0.8333, 0.3333, 0.0584], ["C", 0.0, 0.6667, 0.0584], ["C", 0.0, 0.1667, 0.0584], ["Si", 0.1667, 0.5, 0.0936], ["Si", 0.3333, 0.8333, 0.0936], ["Si", 0.1667, 1.0, 0.0936], ["Si", 0.3333, 0.3333, 0.0936], ["Si", 0.5, 0.6667, 0.0936], ["Si", 0.5, 0.1667, 0.0936], ["Si", 0.6667, 0.5, 0.0936], ["Si", 0.8333, 0.8333, 0.0936], ["Si", 0.6667, 1.0, 0.0936], ["Si", 0.8333, 0.3333, 0.0936], ["Si", 0.0, 0.6667, 0.0936], ["Si", 0.0, 0.1667, 0.0936], ["C", 0.1667, 0.6667, 0.1054], ["C", 0.3333, 0.0, 0.1054], ["C", 0.1667, 0.1667, 0.1054], ["C", 0.3333, 0.5, 0.1054], ["C", 0.5, 0.8333, 0.1054], ["C", 0.5, 0.3333, 0.1054], ["C", 0.6667, 0.6667, 0.1054], ["C", 0.8333, 0.0, 0.1054], ["C", 0.6667, 0.1667, 0.1054], ["C", 0.8333, 0.5, 0.1054], ["C", 0.0, 0.8333, 0.1054], ["C", 0.0, 0.3333, 0.1054], ["Si", 0.1667, 0.6667, 0.1405], ["Si", 0.3333, 0.0, 0.1405], ["Si", 0.1667, 0.1667, 0.1405], ["Si", 0.3333, 0.5, 0.1405], ["Si", 0.5, 0.8333, 0.1405], ["Si", 0.5, 0.3333, 0.1405], ["Si", 0.6667, 0.6667, 0.1405], ["Si", 0.8333, 0.0, 0.1405], ["Si", 0.6667, 0.1667, 0.1405], ["Si", 0.8333, 0.5, 0.1405], ["Si", 0.0, 0.8333, 0.1405], ["Si", 0.0, 0.3333, 0.1405], ["C", 1.0, 0.5, 0.1521], ["C", 0.1667, 0.8333, 0.1521], ["C", 0.0, 0.0, 0.1521], ["C", 0.1667, 0.3333, 0.1521], ["C", 0.3333, 0.6667, 0.1521], ["C", 0.3333, 0.1667, 0.1521], ["C", 0.5, 0.5, 0.1521], ["C", 0.6667, 0.8333, 0.1521], ["C", 0.5, 1.0, 0.1521], ["C", 0.6667, 0.3333, 0.1521], ["C", 0.8333, 0.6667, 0.1521], ["C", 0.8333, 0.1667, 0.1521], ["Si", 1.0, 0.5, 0.1873], ["Si", 0.1667, 0.8333, 0.1873], ["Si", 0.0, 0.0, 0.1873], ["Si", 0.1667, 0.3333, 0.1873], ["Si", 0.3333, 0.6667, 0.1873], ["Si", 0.3333, 0.1667, 0.1873], ["Si", 0.5, 0.5, 0.1873], ["Si", 0.6667, 0.8333, 0.1873], ["Si", 0.5, 1.0, 0.1873], ["Si", 0.6667, 0.3333, 0.1873], ["Si", 0.8333, 0.6667, 0.1873], ["Si", 0.8333, 0.1667, 0.1873], ["C", 0.1667, 0.6667, 0.199], ["C", 0.3333, 0.0, 0.199], ["C", 0.1667, 0.1667, 0.199], ["C", 0.3333, 0.5, 0.199], ["C", 0.5, 0.8333, 0.199], ["C", 0.5, 0.3333, 0.199], ["C", 0.6667, 0.6667, 0.199], ["C", 0.8333, 0.0, 0.199], ["C", 0.6667, 0.1667, 0.199], ["C", 0.8333, 0.5, 0.199], ["C", 0.0, 0.8333, 0.199], ["C", 0.0, 0.3333, 0.199], ["H", 0.1667, 0.6667, 0.2189], ["H", 0.3333, 0.0, 0.2189], ["H", 0.1667, 0.1667, 0.2189], ["H", 0.3333, 0.5, 0.2189], ["H", 0.5, 0.8333, 0.2189], ["H", 0.5, 0.3333, 0.2189], ["H", 0.6667, 0.6667, 0.2189], ["H", 0.8333, 0.0, 0.2189], ["H", 0.6667, 0.1667, 0.2189], ["H", 0.8333, 0.5, 0.2189], ["H", 0.0, 0.8333, 0.2189], ["H", 0.0, 0.3333, 0.2189], ["O", 0.6688, 0.6436, 0.7883], ["O", 0.7994, 0.0319, 0.7802], ["O", 0.3076, 0.1451, 0.5421], ["Ba", 0.2467, 0.464, 0.7434], ["O", 0.3409, 0.6035, 0.6589], ["O", 0.8494, 0.0518, 0.7147], ["O", 0.9059, 0.6297, 0.8283], ["Ba", 0.2304, 0.8485, 0.5608], ["O", 0.1606, 0.3452, 0.5426], ["Ba", 0.1804, 0.7259, 0.812], ["O", 0.254, 0.6427, 0.7749], ["O", 0.3347, 0.9754, 0.9225], ["Ba", 0.58, 0.9911, 0.7095], ["Ba", 0.7788, 0.6894, 0.5607], ["O", 0.0357, 0.4619, 0.7192], ["O", 0.6493, 0.1782, 0.8639], ["O", 0.6384, 0.2687, 0.7894], ["O", 0.3337, 0.6743, 0.9681], ["O", 0.8341, 0.1781, 0.9692], ["Ba", 0.8016, 0.6584, 0.954], ["O", 0.7096, 0.4897, 0.6107], ["O", 0.9219, 0.7869, 0.6028], ["O", 0.8314, 0.1498, 0.5414], ["Ba", 0.8944, 0.3608, 0.568], ["Ba", 0.361, 0.1567, 0.7006], ["Ba", 0.6591, 0.0934, 0.8202], ["Ga", 0.3295, 0.0166, 0.9545], ["O", 0.6355, 0.2396, 0.7276], ["O", 0.1773, 0.3461, 0.9684], ["O", 0.669, 0.8251, 0.9681], ["O", 0.6023, 0.6951, 0.5966], ["Ba", 0.0788, 0.1368, 0.5725], ["Ba", 0.6207, 0.9516, 0.5728], ["O", 0.4061, 0.7354, 0.91], ["O", 0.0648, 0.3843, 0.6057], ["Ga", 0.8384, 0.3586, 0.9479], ["Ba", 0.0164, 0.1564, 0.9404], ["Ba", 0.8436, 0.3804, 0.8848], ["Ba", 0.9861, 0.0232, 0.7504], ["Ba", 0.3407, 0.56, 0.5753], ["O", 0.4185, 0.898, 0.8301], ["Ba", 0.3853, 0.5296, 0.938], ["O", 0.5042, 0.6483, 0.7313], ["O", 0.8423, 0.2406, 0.9222], ["Ba", 0.0962, 0.7167, 0.7455], ["O", 0.8682, 0.3434, 0.651], ["O", 0.34, 0.7908, 0.5953], ["O", 0.6892, 0.3492, 0.9684], ["Ba", 0.4995, 0.3068, 0.574], ["O", 0.4853, 0.0057, 0.5406], ["O", 0.1709, 0.8475, 0.9696], ["O", 0.4858, 0.0121, 0.9704], ["O", 0.2724, 0.2314, 0.7447], ["Ba", 0.9002, 0.8392, 0.8091], ["O", 0.7184, 0.7379, 0.6492], ["Ba", 0.9953, 0.5936, 0.6242], ["O", 0.5376, 0.5145, 0.9696], ["Ba", 0.5334, 0.5889, 0.683], ["Ba", 0.0963, 0.9805, 0.6337], ["O", 0.1057, 0.8925, 0.7812], ["O", 0.0086, 0.5738, 0.5388], ["O", 0.3255, 0.6901, 0.5396], ["O", 0.855, 0.6758, 0.7215], ["O", 0.3164, 0.917, 0.7261], ["Ba", 0.8195, 0.4601, 0.6925], ["Ba", 0.5128, 0.8294, 0.6329], ["Ba", 0.605, 0.9584, 0.9359], ["O", 0.6659, 0.8204, 0.5396], ["Ba", 0.2453, 0.3556, 0.6362], ["Ba", 0.3795, 0.0996, 0.7654], ["Ba", 0.9052, 0.8582, 0.6864], ["Ba", 0.999, 0.2432, 0.6855], ["O", 0.2874, 0.1986, 0.6053], ["O", 0.1421, 0.1138, 0.6773], ["O", 0.4709, 0.9845, 0.6675], ["Ba", 0.5443, 0.7826, 0.7733], ["O", 0.9826, 0.9678, 0.9693], ["O", 0.8648, 0.5141, 0.9253], ["O", 0.0346, 0.7339, 0.6632], ["O", 0.7358, 0.1626, 0.6053], ["Ga", 0.7312, 0.6739, 0.6176], ["Ba", 0.4275, 0.9457, 0.8775], ["Ba", 0.6352, 0.5138, 0.7469], ["O", 0.6887, 0.3562, 0.5406], ["O", 0.3258, 0.1675, 0.969], ["Ba", 0.2391, 0.7395, 0.684], ["O", 0.973, 0.1345, 0.6372], ["Ba", 0.8197, 0.2674, 0.7569], ["O", 0.5048, 0.4999, 0.5422], ["O", 0.9857, 0.9468, 0.5398], ["Ba", 0.6587, 0.4543, 0.8193], ["Ga", 0.9004, 0.2438, 0.6247], ["Ba", 0.171, 0.691, 0.9327], ["O", 0.5518, 0.3724, 0.6757], ["O", 0.993, 0.5018, 0.9687], ["Ba", 0.5853, 0.2414, 0.6387]]}, "structure_after_r2scan": {"lattice_angstrom": [[9.228, 5.328, 0.0], [-9.228, 5.328, 0.0], [0.0, 0.0, 53.773]], "sites_fractional": [["Si", 0.002, 0.5146, 0.5108], ["Si", 0.1678, 0.8325, 0.5014], ["Si", 0.9955, 0.994, 0.5109], ["Si", 0.164, 0.3376, 0.5125], ["Si", 0.3371, 0.6713, 0.5106], ["Si", 0.3256, 0.1644, 0.5122], ["Si", 0.4972, 0.4946, 0.5121], ["Si", 0.6667, 0.8338, 0.5103], ["Si", 0.501, 0.0021, 0.5113], ["Si", 0.6675, 0.3329, 0.5109], ["Si", 0.8303, 0.6629, 0.5008], ["Si", 0.8326, 0.1638, 0.5116], ["C", 0.1698, 0.6676, 0.4967], ["C", 0.3327, 0.002, 0.4983], ["C", 0.1616, 0.1664, 0.4996], ["C", 0.3339, 0.5011, 0.4994], ["C", 0.5017, 0.8362, 0.4983], ["C", 0.4971, 0.3294, 0.4994], ["C", 0.6637, 0.6642, 0.4981], ["C", 0.8336, 0.9987, 0.4983], ["C", 0.667, 0.1667, 0.4988], ["C", 0.8318, 0.4982, 0.4968], ["C", 0.9993, 0.8316, 0.4965], ["C", 0.998, 0.3392, 0.5001], ["Si", 0.1678, 0.6656, 0.4618], ["Si", 0.3346, 0.0013, 0.4625], ["Si", 0.1655, 0.1679, 0.464], ["Si", 0.3335, 0.4995, 0.464], ["Si", 0.5011, 0.8346, 0.4635], ["Si", 0.4983, 0.332, 0.464], ["Si", 0.6645, 0.6654, 0.4623], ["Si", 0.8335, 0.0011, 0.4634], ["Si", 0.6667, 0.166, 0.4637], ["Si", 0.8324, 0.4977, 0.4619], ["Si", 0.0, 0.8342, 0.4609], ["Si", 0.9995, 0.3343, 0.4642], ["C", 0.1667, 0.5, 0.4512], ["C", 0.3333, 0.8333, 0.4512], ["C", 0.1667, 1.0, 0.4512], ["C", 0.3333, 0.3333, 0.4512], ["C", 0.5, 0.6667, 0.4512], ["C", 0.5, 0.1667, 0.4512], ["C", 0.6667, 0.5, 0.4512], ["C", 0.8333, 0.8333, 0.4512], ["C", 0.6667, 1.0, 0.4512], ["C", 0.8333, 0.3333, 0.4512], ["C", 0.0, 0.6667, 0.4512], ["C", 0.0, 0.1667, 0.4512], ["Si", 0.1667, 0.5, 0.416], ["Si", 0.3333, 0.8333, 0.416], ["Si", 0.1667, 1.0, 0.416], ["Si", 0.3333, 0.3333, 0.416], ["Si", 0.5, 0.6667, 0.416], ["Si", 0.5, 0.1667, 0.416], ["Si", 0.6667, 0.5, 0.416], ["Si", 0.8333, 0.8333, 0.416], ["Si", 0.6667, 1.0, 0.416], ["Si", 0.8333, 0.3333, 0.416], ["Si", 0.0, 0.6667, 0.416], ["Si", 0.0, 0.1667, 0.416], ["C", 0.1667, 0.6667, 0.4043], ["C", 0.3333, 0.0, 0.4043], ["C", 0.1667, 0.1667, 0.4043], ["C", 0.3333, 0.5, 0.4043], ["C", 0.5, 0.8333, 0.4043], ["C", 0.5, 0.3333, 0.4043], ["C", 0.6667, 0.6667, 0.4043], ["C", 0.8333, 0.0, 0.4043], ["C", 0.6667, 0.1667, 0.4043], ["C", 0.8333, 0.5, 0.4043], ["C", 0.0, 0.8333, 0.4043], ["C", 0.0, 0.3333, 0.4043], ["Si", 0.1667, 0.6667, 0.3691], ["Si", 0.3333, 0.0, 0.3691], ["Si", 0.1667, 0.1667, 0.3691], ["Si", 0.3333, 0.5, 0.3691], ["Si", 0.5, 0.8333, 0.3691], ["Si", 0.5, 0.3333, 0.3691], ["Si", 0.6667, 0.6667, 0.3691], ["Si", 0.8333, 0.0, 0.3691], ["Si", 0.6667, 0.1667, 0.3691], ["Si", 0.8333, 0.5, 0.3691], ["Si", 0.0, 0.8333, 0.3691], ["Si", 0.0, 0.3333, 0.3691], ["C", 1.0, 0.5, 0.3576], ["C", 0.1667, 0.8333, 0.3576], ["C", 0.0, 0.0, 0.3576], ["C", 0.1667, 0.3333, 0.3576], ["C", 0.3333, 0.6667, 0.3576], ["C", 0.3333, 0.1667, 0.3576], ["C", 0.5, 0.5, 0.3576], ["C", 0.6667, 0.8333, 0.3576], ["C", 0.5, 1.0, 0.3576], ["C", 0.6667, 0.3333, 0.3576], ["C", 0.8333, 0.6667, 0.3576], ["C", 0.8333, 0.1667, 0.3576], ["Si", 1.0, 0.5, 0.3223], ["Si", 0.1667, 0.8333, 0.3223], ["Si", 0.0, 0.0, 0.3223], ["Si", 0.1667, 0.3333, 0.3223], ["Si", 0.3333, 0.6667, 0.3223], ["Si", 0.3333, 0.1667, 0.3223], ["Si", 0.5, 0.5, 0.3223], ["Si", 0.6667, 0.8333, 0.3223], ["Si", 0.5, 1.0, 0.3223], ["Si", 0.6667, 0.3333, 0.3223], ["Si", 0.8333, 0.6667, 0.3223], ["Si", 0.8333, 0.1667, 0.3223], ["C", 0.1667, 0.6667, 0.3106], ["C", 0.3333, 0.0, 0.3106], ["C", 0.1667, 0.1667, 0.3106], ["C", 0.3333, 0.5, 0.3106], ["C", 0.5, 0.8333, 0.3106], ["C", 0.5, 0.3333, 0.3106], ["C", 0.6667, 0.6667, 0.3106], ["C", 0.8333, 0.0, 0.3106], ["C", 0.6667, 0.1667, 0.3106], ["C", 0.8333, 0.5, 0.3106], ["C", 0.0, 0.8333, 0.3106], ["C", 0.0, 0.3333, 0.3106], ["H", 0.1667, 0.6667, 0.2907], ["H", 0.3333, 0.0, 0.2907], ["H", 0.1667, 0.1667, 0.2907], ["H", 0.3333, 0.5, 0.2907], ["H", 0.5, 0.8333, 0.2907], ["H", 0.5, 0.3333, 0.2907], ["H", 0.6667, 0.6667, 0.2907], ["H", 0.8333, 0.0, 0.2907], ["H", 0.6667, 0.1667, 0.2907], ["H", 0.8333, 0.5, 0.2907], ["H", 0.0, 0.8333, 0.2907], ["H", 0.0, 0.3333, 0.2907], ["Si", 0.0027, 0.5007, 0.9991], ["Si", 0.1686, 0.834, 0.0002], ["Si", 0.9962, 0.9973, 0.9989], ["Si", 0.1696, 0.3374, 0.9985], ["Si", 0.3354, 0.6693, 0.9983], ["Si", 0.3307, 0.1688, 0.9995], ["Si", 0.5059, 0.5002, 0.9994], ["Si", 0.6682, 0.8364, 0.9981], ["Si", 0.4975, 0.0027, 0.0003], ["Si", 0.6666, 0.332, 0.9983], ["Si", 0.8345, 0.6674, 0.0103], ["Si", 0.834, 0.1689, 0.9991], ["C", 0.1674, 0.667, 0.0111], ["C", 0.3314, 0.0019, 0.012], ["C", 0.164, 0.1669, 0.0108], ["C", 0.338, 0.5028, 0.0106], ["C", 0.5013, 0.8357, 0.0108], ["C", 0.5011, 0.3325, 0.011], ["C", 0.6679, 0.6698, 0.0123], ["C", 0.8329, 0.0011, 0.0111], ["C", 0.667, 0.1681, 0.0113], ["C", 0.8337, 0.4987, 0.0117], ["C", 0.0026, 0.8347, 0.0124], ["C", 0.0016, 0.3354, 0.0111], ["Si", 0.1675, 0.6663, 0.0463], ["Si", 0.3332, 0.0003, 0.0467], ["Si", 0.1657, 0.1672, 0.0461], ["Si", 0.3338, 0.5, 0.046], ["Si", 0.5005, 0.8341, 0.0461], ["Si", 0.4995, 0.3321, 0.0462], ["Si", 0.6652, 0.6675, 0.0477], ["Si", 0.833, 0.0009, 0.0461], ["Si", 0.6662, 0.1665, 0.0463], ["Si", 0.8332, 0.4979, 0.0476], ["Si", 0.0019, 0.8352, 0.0479], ["Si", 0.001, 0.3337, 0.0462], ["C", 0.1667, 0.5, 0.0584], ["C", 0.3333, 0.8333, 0.0584], ["C", 0.1667, 1.0, 0.0584], ["C", 0.3333, 0.3333, 0.0584], ["C", 0.5, 0.6667, 0.0584], ["C", 0.5, 0.1667, 0.0584], ["C", 0.6667, 0.5, 0.0584], ["C", 0.8333, 0.8333, 0.0584], ["C", 0.6667, 1.0, 0.0584], ["C", 0.8333, 0.3333, 0.0584], ["C", 0.0, 0.6667, 0.0584], ["C", 0.0, 0.1667, 0.0584], ["Si", 0.1667, 0.5, 0.0936], ["Si", 0.3333, 0.8333, 0.0936], ["Si", 0.1667, 1.0, 0.0936], ["Si", 0.3333, 0.3333, 0.0936], ["Si", 0.5, 0.6667, 0.0936], ["Si", 0.5, 0.1667, 0.0936], ["Si", 0.6667, 0.5, 0.0936], ["Si", 0.8333, 0.8333, 0.0936], ["Si", 0.6667, 1.0, 0.0936], ["Si", 0.8333, 0.3333, 0.0936], ["Si", 0.0, 0.6667, 0.0936], ["Si", 0.0, 0.1667, 0.0936], ["C", 0.1667, 0.6667, 0.1054], ["C", 0.3333, 0.0, 0.1054], ["C", 0.1667, 0.1667, 0.1054], ["C", 0.3333, 0.5, 0.1054], ["C", 0.5, 0.8333, 0.1054], ["C", 0.5, 0.3333, 0.1054], ["C", 0.6667, 0.6667, 0.1054], ["C", 0.8333, 0.0, 0.1054], ["C", 0.6667, 0.1667, 0.1054], ["C", 0.8333, 0.5, 0.1054], ["C", 0.0, 0.8333, 0.1054], ["C", 0.0, 0.3333, 0.1054], ["Si", 0.1667, 0.6667, 0.1405], ["Si", 0.3333, 0.0, 0.1405], ["Si", 0.1667, 0.1667, 0.1405], ["Si", 0.3333, 0.5, 0.1405], ["Si", 0.5, 0.8333, 0.1405], ["Si", 0.5, 0.3333, 0.1405], ["Si", 0.6667, 0.6667, 0.1405], ["Si", 0.8333, 0.0, 0.1405], ["Si", 0.6667, 0.1667, 0.1405], ["Si", 0.8333, 0.5, 0.1405], ["Si", 0.0, 0.8333, 0.1405], ["Si", 0.0, 0.3333, 0.1405], ["C", 1.0, 0.5, 0.1521], ["C", 0.1667, 0.8333, 0.1521], ["C", 0.0, 0.0, 0.1521], ["C", 0.1667, 0.3333, 0.1521], ["C", 0.3333, 0.6667, 0.1521], ["C", 0.3333, 0.1667, 0.1521], ["C", 0.5, 0.5, 0.1521], ["C", 0.6667, 0.8333, 0.1521], ["C", 0.5, 1.0, 0.1521], ["C", 0.6667, 0.3333, 0.1521], ["C", 0.8333, 0.6667, 0.1521], ["C", 0.8333, 0.1667, 0.1521], ["Si", 1.0, 0.5, 0.1873], ["Si", 0.1667, 0.8333, 0.1873], ["Si", 0.0, 0.0, 0.1873], ["Si", 0.1667, 0.3333, 0.1873], ["Si", 0.3333, 0.6667, 0.1873], ["Si", 0.3333, 0.1667, 0.1873], ["Si", 0.5, 0.5, 0.1873], ["Si", 0.6667, 0.8333, 0.1873], ["Si", 0.5, 1.0, 0.1873], ["Si", 0.6667, 0.3333, 0.1873], ["Si", 0.8333, 0.6667, 0.1873], ["Si", 0.8333, 0.1667, 0.1873], ["C", 0.1667, 0.6667, 0.199], ["C", 0.3333, 0.0, 0.199], ["C", 0.1667, 0.1667, 0.199], ["C", 0.3333, 0.5, 0.199], ["C", 0.5, 0.8333, 0.199], ["C", 0.5, 0.3333, 0.199], ["C", 0.6667, 0.6667, 0.199], ["C", 0.8333, 0.0, 0.199], ["C", 0.6667, 0.1667, 0.199], ["C", 0.8333, 0.5, 0.199], ["C", 0.0, 0.8333, 0.199], ["C", 0.0, 0.3333, 0.199], ["H", 0.1667, 0.6667, 0.2189], ["H", 0.3333, 0.0, 0.2189], ["H", 0.1667, 0.1667, 0.2189], ["H", 0.3333, 0.5, 0.2189], ["H", 0.5, 0.8333, 0.2189], ["H", 0.5, 0.3333, 0.2189], ["H", 0.6667, 0.6667, 0.2189], ["H", 0.8333, 0.0, 0.2189], ["H", 0.6667, 0.1667, 0.2189], ["H", 0.8333, 0.5, 0.2189], ["H", 0.0, 0.8333, 0.2189], ["H", 0.0, 0.3333, 0.2189], ["O", 0.6683, 0.5917, 0.7923], ["O", 0.7638, 0.9748, 0.7783], ["O", 0.3088, 0.1453, 0.542], ["Ba", 0.232, 0.3872, 0.7463], ["O", 0.3687, 0.5837, 0.6604], ["O", 0.8491, 0.9807, 0.712], ["O", 0.8898, 0.5657, 0.8367], ["Ba", 0.2351, 0.8393, 0.5624], ["O", 0.1612, 0.3449, 0.5426], ["Ba", 0.1668, 0.6599, 0.8167], ["O", 0.2343, 0.5666, 0.7793], ["O", 0.3179, 0.9717, 0.9223], ["Ba", 0.5956, 0.9627, 0.7136], ["Ba", 0.7841, 0.682, 0.56], ["O", 0.0251, 0.3966, 0.7238], ["O", 0.6341, 0.1821, 0.8596], ["O", 0.6233, 0.2184, 0.7917], ["O", 0.3329, 0.6736, 0.9683], ["O", 0.8335, 0.176, 0.9689], ["Ba", 0.8075, 0.662, 0.9547], ["O", 0.7142, 0.46, 0.612], ["O", 0.9326, 0.7545, 0.6022], ["O", 0.8313, 0.1487, 0.5415], ["Ba", 0.9002, 0.3579, 0.5685], ["Ba", 0.3693, 0.1192, 0.7015], ["Ba", 0.6411, 0.0401, 0.821], ["Ga", 0.3225, 0.0127, 0.9546], ["O", 0.6506, 0.2136, 0.7294], ["O", 0.1761, 0.3454, 0.9683], ["O", 0.6687, 0.8234, 0.9681], ["O", 0.6172, 0.6765, 0.5973], ["Ba", 0.091, 0.1394, 0.5721], ["Ba", 0.6248, 0.9472, 0.5729], ["O", 0.4187, 0.7448, 0.9101], ["O", 0.0756, 0.3689, 0.6057], ["Ga", 0.8388, 0.3612, 0.9476], ["Ba", 0.017, 0.1566, 0.9408], ["Ba", 0.8286, 0.3864, 0.8834], ["Ba", 0.9487, 0.9358, 0.7507], ["Ba", 0.3516, 0.5543, 0.5751], ["O", 0.3997, 0.8575, 0.8332], ["Ba", 0.3901, 0.532, 0.9395], ["O", 0.4945, 0.5721, 0.7361], ["O", 0.8443, 0.2464, 0.9215], ["Ba", 0.1023, 0.6574, 0.7476], ["O", 0.8844, 0.3219, 0.6524], ["O", 0.3587, 0.7861, 0.5957], ["O", 0.689, 0.348, 0.9682], ["Ba", 0.5067, 0.2918, 0.5736], ["O", 0.4873, 0.0056, 0.5411], ["O", 0.1667, 0.8431, 0.9697], ["O", 0.4808, 0.0092, 0.97], ["O", 0.2289, 0.1425, 0.7467], ["Ba", 0.8923, 0.7704, 0.8136], ["O", 0.7372, 0.7088, 0.6497], ["Ba", 0.0084, 0.5719, 0.6255], ["O", 0.5413, 0.5141, 0.97], ["Ba", 0.5537, 0.5651, 0.6866], ["Ba", 0.108, 0.9621, 0.6318], ["O", 0.094, 0.8146, 0.7857], ["O", 0.0085, 0.5711, 0.5391], ["O", 0.3262, 0.6861, 0.54], ["O", 0.8682, 0.6424, 0.7237], ["O", 0.3281, 0.8685, 0.7301], ["Ba", 0.824, 0.4109, 0.6962], ["Ba", 0.5429, 0.8096, 0.6347], ["Ba", 0.6112, 0.9643, 0.9371], ["O", 0.6659, 0.8144, 0.5397], ["Ba", 0.2623, 0.334, 0.6378], ["Ba", 0.354, 0.0332, 0.7687], ["Ba", 0.9276, 0.8168, 0.6857], ["Ba", 0.9981, 0.1936, 0.6853], ["O", 0.2951, 0.1799, 0.6045], ["O", 0.1784, 0.1162, 0.6744], ["O", 0.4931, 0.958, 0.6714], ["Ba", 0.5241, 0.7134, 0.776], ["O", 0.9826, 0.9684, 0.9694], ["O", 0.8658, 0.5193, 0.9251], ["O", 0.0768, 0.733, 0.6619], ["O", 0.7474, 0.1521, 0.6059], ["Ga", 0.7436, 0.6466, 0.6177], ["Ba", 0.4214, 0.939, 0.8789], ["Ba", 0.6489, 0.4661, 0.7503], ["O", 0.6961, 0.3565, 0.5403], ["O", 0.325, 0.1668, 0.969], ["Ba", 0.2651, 0.7176, 0.6846], ["O", 0.9794, 0.11, 0.6362], ["Ba", 0.8189, 0.2257, 0.7612], ["O", 0.5088, 0.496, 0.5421], ["O", 0.9857, 0.9465, 0.5397], ["Ba", 0.6349, 0.3855, 0.8242], ["Ga", 0.9146, 0.2278, 0.6248], ["Ba", 0.1723, 0.6878, 0.9335], ["O", 0.5655, 0.3449, 0.6793], ["O", 0.9915, 0.502, 0.9687], ["Ba", 0.6017, 0.2234, 0.6399]]}, "definitions": "The barrier for holes is the channel's valence edge less the insulator's, and that for electrons is the insulator's conduction edge less the channel's. By our own rule, the glass's valence edge passes over one filled level for every 20 anions, which in oxides usually puts it 0.2 to 0.7 eV under the highest, and with nitrogen can put it further. Its conduction edge passes over up to as many empty levels that are spread over fewer than ten atoms.", "run_times": ["r²SCAN and HSE06 on the channel's crystal (8 atoms): 8 s on 16 vCPUs (Intel Xeon).", "melt, quench and vibrations of the glass with PET-MAD, 6 runs (92 atoms): 1,578 to 1,621 s each on 4 vCPUs (AMD EPYC).", "r²SCAN relaxation of the glass in the DFT code, 6 runs (92 atoms): 370 to 1,629 s each on 16 vCPUs (Intel Xeon).", "levels of the glass in the DFT code, once with HSE06 and twice with dielectric-dependent PBE0, 6 runs (92 atoms): 443 to 630 s each on 16 vCPUs (Intel Xeon).", "melt and quench of the insulator on the channel with PET-MAD, 10 runs (264 atoms): 776 to 1,797 s each on 16 vCPUs (AMD EPYC, Intel Xeon).", "r²SCAN relaxation of the stack in the DFT code, 10 runs (360 atoms): 329 to 662 s each on 16 vCPUs (Intel Xeon)."]}